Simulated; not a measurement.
{"formula": "Ca3Ni2Ge7", "space_group": "Cmmm", "property": "electric field gradients and quadrupole couplings", "method": {"name": "r²SCAN", "program": "our DFT code", "known_error": "In our tests on 74 crystals, 83 quadrupole couplings of various elements lay typically 10% from the measured ones, and within 25% four times in five, though small ones can be far off."}, "notes": ["The gradients are for atoms at rest. Vzz is the tensor's principal value of largest size. A coupling is the size of eQVzz/h, for the isotope's tabulated quadrupole moment Q (Stone, IAEA, INDC(NDS)-0833, 2021). A site's number counts its element's sites in the structure's order.", "The gradient at Ni is less sure than the known error says. In our repeats of gradients over 0.3 × 10²¹ V/m² that passed our other checks, our DFT code's and VASP's sizes differed by over a quarter at 17 of 48 sites of Ni and 12 of 44 of Ir, against 4% of all others."], "caution": "Some of these results are doubtful; see the notes after them.", "values": {"sites": {"Ca1": {"Vzz_1e21_V_per_m2": -0.53, "asymmetry": 0.14, "Vzz_axis": "along a", "isotope": "43Ca", "quadrupole_coupling_size_MHz": 0.518, "highest_NQR_line_MHz": 0.111}, "Ca2": {"Vzz_1e21_V_per_m2": -0.51, "asymmetry": 0.25, "Vzz_axis": "along a", "isotope": "43Ca", "quadrupole_coupling_size_MHz": 0.5, "highest_NQR_line_MHz": 0.106}, "Ni": {"Vzz_1e21_V_per_m2": -1.6, "asymmetry": 0.65, "isotope": "61Ni", "quadrupole_coupling_size_MHz": 6.27, "highest_NQR_line_MHz": 3.35}, "Ge1": {"Vzz_1e21_V_per_m2": 8.21, "asymmetry": 0.28, "isotope": "73Ge", "quadrupole_coupling_size_MHz": 38.9, "highest_NQR_line_MHz": 6.44}, "Ge2": {"Vzz_1e21_V_per_m2": 7.9, "asymmetry": 0.12, "isotope": "73Ge", "quadrupole_coupling_size_MHz": 37.5, "highest_NQR_line_MHz": 6.24}, "Ge3": {"Vzz_1e21_V_per_m2": 15.9, "asymmetry": 0.05, "isotope": "73Ge", "quadrupole_coupling_size_MHz": 75.1, "highest_NQR_line_MHz": 12.5}, "Ge4": {"Vzz_1e21_V_per_m2": 11.9, "asymmetry": 0.15, "isotope": "73Ge", "quadrupole_coupling_size_MHz": 56.2, "highest_NQR_line_MHz": 9.34}}}, "structure": {"cell": {"a": 4.143, "b": 25.467, "c": 4.282}, "sites": [["Ca", "2a", 0, 0, 0], ["Ca", "4j", 0, 0.3172, 0.5], ["Ni", "4i", 0, 0.1295, 0], ["Ge", "2c", 0.5, 0, 0.5], ["Ge", "4i", 0, 0.2208, 0], ["Ge", "4i", 0, 0.4133, 0], ["Ge", "4j", 0, 0.0871, 0.5]], "relaxed_in": "r²SCAN", "starting_structure": "a calculated one from the Alexandria database"}, "ground_state": {"method": "r²SCAN", "program": "our DFT code", "energy_above_hull_meV_per_atom": 71, "magnetic_order": "none"}, "notes_on_the_results": {"notes": ["At Ca1, a coarser mesh of k-points changes the gradient by 6%.", "At Ni, Ge1, Ge2, Ge3 and Ge4, a coarser mesh of k-points may change the gradient by up to a quarter, or by 0.04 × 10²¹ V/m² where it is small."]}, "run_times": {"this_property": ["Our DFT code, r²SCAN single point with electric field gradients, 2 runs (12 atoms): 19 s (480 k-points) and 27 s (810 k-points) on 16 vCPUs (Intel Xeon)."]}}